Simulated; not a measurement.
{"material": "LaGa₀.₅Sc₀.₅O₃/AgTaO₃ on AgTaO₃(001)", "family": "junctions of perovskite oxides", "design": {"substrate": "AgTaO3", "face": "001", "first": "LaGa0.5Sc0.5O3", "second": "AgTaO3"}, "junction": "LaGa₀.₅Sc₀.₅O₃/AgTaO₃ on AgTaO₃(001)", "structure": "perovskite", "substrate": "AgTaO₃", "face": "(001)", "method": {"program": "dft", "version": "0.2.0 for most permittivities and relaxations of superlattices", "settings": "PAW at 520 eV. Each layer is relaxed in r²SCAN as a strained bulk crystal. Its band edges are those of a dielectric-dependent hybrid, which is PBE0 with its share of exact exchange set once to the inverse of the layer's electronic permittivity in r²SCAN. r²SCAN adds the shifts from a finer k-mesh and from spin–orbit coupling. The potentials at the atoms of an r²SCAN superlattice line up the two layers, whose middles are held while the interfaces relax, and the barriers are the mean of its two interfaces'."}, "check_against_measurements": {"summary": "The barrier for holes was compared with five measured junctions (Schafranek et al., 2011; Treske et al., 2015; Baniecki et al., 2017; Kim et al., 2019; Hoffmann et al., 2026), which are too few for a verdict. Two of the five are photoemission values that their authors think 0.3 and 0.4 eV too small, and two more junctions were left out since laboratories disagree. Its mean error was 0.58 eV in a value, more than the measured values' mean size of 0.34 eV, and 0.43 eV in a change between two junctions, which beats predicting no change (0.73 eV) only through one of the five. Two barriers calculated as 1.1 eV were measured as 0.16 and 0.30 eV, and one calculated as −0.54 eV as 0.15 eV. HSE06, which hadn't been chosen beforehand, did better on the same five, with 0.37 eV in a value and 0.16 eV in a change. The barrier for electrons did worse than predicting no change, with a mean error of 1.2 eV on six junctions, whose values were derived from valence offsets and gaps, or from tunnelling fits that their authors call underestimates (Kim et al., 2017 and 2019; Cho et al., 2021). Alloys and the gaps are unchecked.", "properties": {"barrier for holes": {"bar": "missed, with too few cases, an error in a change of 0.43 eV, against a bar of 0.35 and 0.73 for predicting no change, and an error in a value of 0.58 eV, against a bar of 0.17", "least_change_taken_as_resolved": "0.75 eV"}}, "failed": {"barrier for electrons": "an error in a change of 0.83 eV, against a bar of 0.13 and 0.27 for predicting no change"}}, "warnings": "An alloy is one small ordered cell, the interfaces are undoped, and the atoms don't vibrate. Whether a layer could be grown, or would relax its strain, separate or take another structure, is untested. Each bulk layer keeps a centre of inversion, so a ferroelectric is calculated unpolarised. The superlattice's free planes can polarise. In five junctions with a titanate, barring their moves in the plane changed the r²SCAN line-up by up to 0.05 eV. Relaxed in the DFT code's r²SCAN, eleven alloys' lattice constants lay from 0.1% below to 0.8% above the interpolated ones, so an alloy's strains can be out by that much. Two B cations in equal amounts are in rock-salt order, whose gap may be far from a random alloy's. The layers share an AO plane at one interface and a BO₂ plane at the other, and the barriers are the mean of the two. Those planes leave no charge even where the cations' valences differ, so any electron gas is left out.", "definitions": "The barrier for electrons is the second layer's conduction edge less the first's, and that for holes is the first's valence edge less the second's. Of the four methods, the last is the result, and the only one that the check against measurements speaks of. The substrate only sets the lattice in the plane. Strain is positive under tension, against a lattice that in an alloy is interpolated linearly between calculated ones.", "barriers_from_the_first_layer_into_the_second_eV": {"r²SCAN": {"electrons": -2.279, "holes": -0.283}, "HSE06": {"electrons": -2.646, "holes": -0.189}, "dielectric-dependent hybrid": {"electrons": -2.736, "holes": -0.495}, "that hybrid with spin–orbit coupling": {"electrons": -2.759, "holes": -0.58}}, "calculated_alignment": "straddling (type I)", "layers": [{"material": "LaGa₀.₅Sc₀.₅O₃", "is_an_ordered_model_of_an_alloy": true, "strains_along_the_cell_vectors_in_the_plane_percent": [-1.19, -1.19], "principal_strains_in_the_plane_percent": [-1.19, -1.19], "strain_along_the_growth_percent": 1.1, "mean_bonds_A": {"Ga–O": 1.986, "Sc–O": 2.076}, "mean_B_O_B_angles_degrees": {"in the plane": 153.9, "across the plane": 154.4}, "electronic_permittivity_r2scan": 4.63, "share_of_exact_exchange": 0.216, "orbitals_of_the_edges_r2scan": {"valence": {"O 2p": 0.955, "Ga 3d": 0.008, "La 5p": 0.021, "La 5d": 0.011}, "conduction": {"O 2s": 0.009, "O 2p": 0.022, "Sc 3d": 0.285, "La 5d": 0.168, "La 4f": 0.51}}, "gap_eV": {"r²SCAN": 4.876, "HSE06": 6.255, "dielectric-dependent hybrid": 6.662, "that hybrid with spin–orbit coupling": 6.664}, "structure_before_relaxing_A": {"symbols": ["O", "O", "O", "O", "O", "O", "O", "O", "O", "O", "O", "O", "Ga", "Sc", "Sc", "Ga", "La", "La", "La", "La"], "cell": [[5.554, 0.0, 0.0], [0.0, 5.554, 0.0], [0.0, 0.0, 8.006397]], "positions": [[1.24965, 1.52735, -0.200167], [4.02665, 1.24965, 0.200167], [1.52735, 4.30435, -0.200167], [4.30435, 4.02665, 0.200167], [0.27769, 0.0, 2.001599], [2.49931, 2.777, 2.001599], [1.24965, 1.52735, 4.203366], [4.02665, 1.24965, 3.803031], [1.52735, 4.30435, 4.203366], [4.30435, 4.02665, 3.803031], [-0.27769, 0.0, 6.004798], [3.05469, 2.777, 6.004798], [0.0, 0.0, 0.0], [2.777, 2.777, 0.0], [0.0, 0.0, 4.003199], [2.777, 2.777, 4.003199], [2.777, 0.0, 2.001599], [0.0, 2.777, 2.001599], [2.777, 0.0, 6.004798], [0.0, 2.777, 6.004798]]}, "structure_after_relaxing_A": {"symbols": ["O", "O", "O", "O", "O", "O", "O", "O", "O", "O", "O", "O", "Ga", "Sc", "Sc", "Ga", "La", "La", "La", "La"], "cell": [[5.554, 0.0, 0.0], [0.0, 5.554, 0.0], [0.046238, 0.0, 8.036438]], "positions": [[1.188664, 1.565475, 7.688718], [4.004077, 1.150857, 0.352127], [1.596161, 4.403143, 7.684311], [4.411575, 3.988525, 0.34772], [0.459437, 0.090528, 1.970437], [2.340682, 2.867528, 2.047782], [1.250196, 1.626143, 4.370345], [3.942544, 1.211525, 3.670499], [1.657694, 4.342475, 4.365938], [4.350042, 3.927857, 3.666092], [5.140801, -0.090528, 6.066], [3.259556, 2.686472, 5.988656], [0.0, 0.0, -0.0], [2.777, 2.777, 0.0], [0.023119, 0.0, 4.018219], [2.800119, 2.777, 4.018219], [2.835031, -0.17366, 2.018667], [-0.034912, 2.60334, 1.999552], [2.765208, 0.17366, 6.017771], [0.08115, 2.95066, 6.036886]]}}, {"material": "AgTaO₃", "is_an_ordered_model_of_an_alloy": false, "strains_along_the_cell_vectors_in_the_plane_percent": [0.0, 0.0], "principal_strains_in_the_plane_percent": [0.0, 0.0], "strain_along_the_growth_percent": 0.07, "mean_bonds_A": {"Ta–O": 1.99}, "mean_B_O_B_angles_degrees": {"in the plane": 161.3, "across the plane": 162.3}, "electronic_permittivity_r2scan": 5.93, "share_of_exact_exchange": 0.169, "orbitals_of_the_edges_r2scan": {"valence": {"O 2p": 0.436, "Ag 4d": 0.559}, "conduction": {"Ta 5d": 1.0}}, "gap_eV": {"r²SCAN": 2.314, "HSE06": 3.42, "dielectric-dependent hybrid": 3.431, "that hybrid with spin–orbit coupling": 3.324}, "structure_before_relaxing_A": {"symbols": ["O", "O", "O", "O", "O", "O", "O", "O", "O", "O", "O", "O", "Ta", "Ta", "Ta", "Ta", "Ag", "Ag", "Ag", "Ag"], "cell": [[5.554, 0.0, 0.0], [0.0, 5.554, 0.0], [0.0, 0.0, 7.854]], "positions": [[1.24965, 1.52735, -0.196364], [4.02665, 1.24965, 0.196364], [1.52735, 4.30435, -0.196364], [4.30435, 4.02665, 0.196364], [0.277681, 0.0, 1.9635], [2.499319, 2.777, 1.9635], [1.52735, 1.24965, 4.123364], [4.30435, 1.52735, 3.730636], [1.24965, 4.02665, 4.123364], [4.02665, 4.30435, 3.730636], [-0.277681, 0.0, 5.8905], [3.054681, 2.777, 5.8905], [0.0, 0.0, 0.0], [2.777, 2.777, 0.0], [0.0, 0.0, 3.927], [2.777, 2.777, 3.927], [2.777, 0.0, 1.9635], [0.0, 2.777, 1.9635], [2.777, 0.0, 5.8905], [0.0, 2.777, 5.8905]]}, "structure_after_relaxing_A": {"symbols": ["O", "O", "O", "O", "O", "O", "O", "O", "O", "O", "O", "O", "Ta", "Ta", "Ta", "Ta", "Ag", "Ag", "Ag", "Ag"], "cell": [[5.554, 0.0, 0.0], [0.0, 5.554, 0.0], [0.0, 0.131086, 7.859649]], "positions": [[1.218605, 1.688135, 7.64296], [3.995605, 1.219952, 0.21669], [1.558395, 4.465135, 7.64296], [4.335395, 3.996952, 0.21669], [0.306145, 0.032772, 1.964912], [2.470855, 2.809772, 1.964912], [1.558395, 1.285495, 4.146514], [4.335395, 1.622592, 3.713135], [1.218605, 4.062495, 4.146514], [3.995605, 4.399592, 3.713135], [5.247855, 0.098315, 5.894737], [3.083145, 2.875315, 5.894737], [0.0, -0.0, 0.0], [2.777, 2.777, -0.0], [0.0, 0.065543, 3.929825], [2.777, 2.842543, 3.929825], [2.769594, 0.032772, 1.964912], [0.007406, 2.809772, 1.964912], [2.784406, 0.098315, 5.894737], [-0.007406, 2.875315, 5.894737]]}}], "superlattice": {"thicknesses_A": {"AgTaO₃": 21.6, "LaGa₀.₅Sc₀.₅O₃": 26.1}, "atoms_held": [1, 3, 6, 8, 11, 14, 17, 20, 23, 26, 29, 31, 34, 36, 39, 42, 45, 48, 51, 53, 56, 59, 63, 66, 70, 73, 76, 79, 82, 85, 89, 92, 95, 98, 102, 105, 108, 111, 115, 118], "structure_before_relaxing_A": {"symbols": ["O", "O", "O", "O", "O", "O", "O", "O", "O", "O", "O", "O", "O", "O", "O", "O", "O", "O", "O", "O", "O", "O", "O", "O", "O", "O", "O", "O", "O", "O", "O", "O", "O", "Ta", "Ta", "Ta", "Ta", "Ta", "Ta", "Ta", "Ta", "Ta", "Ta", "Ta", "Ag", "Ag", "Ag", "Ag", "Ag", "Ag", "Ag", "Ag", "Ag", "Ag", "Ag", "O", "O", "O", "O", "O", "O", "O", "O", "O", "O", "O", "O", "O", "O", "O", "O", "O", "O", "O", "O", "O", "O", "O", "O", "O", "O", "O", "O", "O", "O", "O", "O", "O", "O", "O", "O", "O", "O", "O", "Ga", "Ga", "Ga", "Sc", "Sc", "Sc", "Sc", "Sc", "Sc", "Sc", "Ga", "Ga", "Ga", "La", "La", "La", "La", "La", "La", "La", "La", "La", "La", "La", "La", "La"], "cell": [[5.554, 0.0, 0.0], [0.0, 5.554, 0.0], [0.150274, 0.360487, 47.732458]], "positions": [[1.368878, 1.917535, 47.515769], [1.218605, 1.688135, 7.64296], [1.218605, 1.819221, 15.502609], [3.995605, 1.351038, 8.076339], [3.995605, 1.482124, 15.935988], [1.708669, 4.694535, 47.515769], [1.558395, 4.465135, 7.64296], [1.558395, 4.596221, 15.502609], [4.335395, 4.128038, 8.076339], [4.335395, 4.259124, 15.935988], [0.306145, 0.032772, 1.964912], [0.306145, 0.163858, 9.824561], [0.306145, 0.294944, 17.68421], [2.470855, 2.809772, 1.964912], [2.470855, 2.940858, 9.824561], [2.470855, 3.071944, 17.68421], [1.558395, 1.285495, 4.146514], [1.558395, 1.416581, 12.006163], [1.558395, 1.547667, 19.865812], [4.335395, 1.622592, 3.713135], [4.335395, 1.753678, 11.572784], [4.335395, 1.884764, 19.432433], [1.218605, 4.062495, 4.146514], [1.218605, 4.193581, 12.006163], [1.218605, 4.324667, 19.865812], [3.995605, 4.399592, 3.713135], [3.995605, 4.530678, 11.572784], [3.995605, 4.661764, 19.432433], [5.247855, 0.098315, 5.894737], [5.247855, 0.229401, 13.754386], [3.083145, 2.875315, 5.894737], [3.083145, 3.006401, 13.754386], [3.083145, 3.137487, 21.614035], [0.0, -0.0, -0.0], [5.554, 0.131086, 7.859649], [5.554, 0.262172, 15.719298], [2.777, 2.908086, 7.859649], [2.777, 3.039172, 15.719298], [5.554, 0.065543, 3.929825], [5.554, 0.196629, 11.789474], [5.554, 0.327715, 19.649123], [2.777, 2.842543, 3.929825], [2.777, 2.973629, 11.789474], [2.777, 3.104715, 19.649123], [2.769594, 0.032772, 1.964912], [2.769594, 0.163858, 9.824561], [2.769594, 0.294944, 17.68421], [0.007406, 2.809772, 1.964912], [5.561406, 2.940858, 9.824561], [5.561406, 3.071944, 17.68421], [2.784406, 0.098315, 5.894737], [2.784406, 0.229401, 13.754386], [5.546594, 2.875315, 5.894737], [5.546594, 3.006401, 13.754386], [5.546594, 3.137487, 21.614035], [1.153985, 1.925962, 23.275424], [1.200223, 1.925962, 31.311862], [1.246461, 1.925962, 39.3483], [4.015636, 1.511344, 23.975271], [4.061874, 1.511344, 32.011709], [4.108112, 1.511344, 40.048147], [4.004077, 1.150857, 0.352127], [1.561482, 4.76363, 23.271017], [1.60772, 4.76363, 31.307455], [1.653958, 4.763629, 39.343893], [4.423134, 4.349012, 23.970864], [4.469372, 4.349012, 32.007302], [4.51561, 4.349012, 40.04374], [4.411575, 3.988525, 0.34772], [0.470996, 0.451014, 25.593581], [0.517234, 0.451014, 33.630019], [0.563472, 0.451014, 41.666457], [2.352241, 3.228014, 25.670926], [2.398479, 3.228014, 33.707364], [2.444717, 3.228014, 41.743802], [1.261755, 1.98663, 27.993489], [1.307993, 1.98663, 36.029927], [1.354231, 1.98663, 44.066365], [3.954103, 1.572012, 27.293643], [4.000341, 1.572012, 35.330081], [4.046579, 1.572012, 43.366519], [1.669253, 4.702962, 27.989082], [1.715491, 4.702962, 36.02552], [1.761729, 4.702962, 44.061958], [4.361601, 4.288344, 27.289236], [4.407839, 4.288344, 35.325674], [4.454077, 4.288344, 43.362112], [5.106122, 0.269959, 21.652706], [5.15236, 0.269959, 29.689144], [5.198598, 5.823958, 37.725582], [5.244836, 5.823959, 45.76202], [3.271115, 3.046958, 29.6118], [3.317353, 3.046958, 37.648238], [3.363591, 3.046958, 45.684676], [5.565559, 0.360486, 23.623144], [5.611797, 0.360486, 31.659582], [5.658035, 0.360486, 39.69602], [2.788559, 3.137487, 23.623144], [2.834797, 3.137486, 31.659582], [2.881035, 3.137486, 39.69602], [2.777, 2.777, 0.0], [5.588678, 0.360486, 27.641363], [5.634916, 0.360486, 35.677801], [5.681154, 0.360486, 43.714239], [2.811678, 3.137486, 27.641363], [2.857916, 3.137487, 35.677801], [2.904154, 3.137487, 43.714239], [2.84659, 5.740827, 25.641811], [2.892828, 5.740827, 33.678249], [2.939066, 5.740827, 41.714687], [5.530647, 2.963826, 25.622696], [5.576885, 2.963826, 33.659134], [5.623123, 2.963826, 41.695572], [2.730529, 0.534147, 21.604477], [2.776767, 0.534147, 29.640915], [2.823005, 0.534147, 37.677353], [2.869243, 0.534147, 45.713791], [5.646709, 3.311146, 29.66003], [0.138947, 3.311146, 37.696468], [0.185185, 3.311146, 45.732906]]}, "structure_after_relaxing_A": {"symbols": ["O", "O", "O", "O", "O", "O", "O", "O", "O", "O", "O", "O", "O", "O", "O", "O", "O", "O", "O", "O", "O", "O", "O", "O", "O", "O", "O", "O", "O", "O", "O", "O", "O", "Ta", "Ta", "Ta", "Ta", "Ta", "Ta", "Ta", "Ta", "Ta", "Ta", "Ta", "Ag", "Ag", "Ag", "Ag", "Ag", "Ag", "Ag", "Ag", "Ag", "Ag", "Ag", "O", "O", "O", "O", "O", "O", "O", "O", "O", "O", "O", "O", "O", "O", "O", "O", "O", "O", "O", "O", "O", "O", "O", "O", "O", "O", "O", "O", "O", "O", "O", "O", "O", "O", "O", "O", "O", "O", "O", "Ga", "Ga", "Ga", "Sc", "Sc", "Sc", "Sc", "Sc", "Sc", "Sc", "Ga", "Ga", "Ga", "La", "La", "La", "La", "La", "La", "La", "La", "La", "La", "La", "La", "La"], "cell": [[5.554, 0.0, 0.0], [0.0, 5.554, 0.0], [0.150274, 0.360487, 47.732458]], "positions": [[1.324657, 1.826589, 47.252833], [1.218605, 1.688135, 7.64296], [1.222627, 1.816561, 15.504673], [3.995605, 1.351038, 8.076339], [4.007454, 1.500162, 15.944511], [1.655148, 4.694542, 47.231766], [1.558395, 4.465135, 7.64296], [1.551228, 4.594236, 15.480764], [4.335395, 4.128038, 8.076339], [4.324401, 4.271005, 15.936324], [0.398964, 0.062257, 1.971453], [0.306145, 0.163858, 9.824561], [0.318769, 0.261647, 17.68402], [2.367115, 2.831007, 2.04224], [2.470855, 2.940858, 9.824561], [2.43944, 3.094604, 17.672636], [1.551282, 1.308777, 4.202185], [1.558395, 1.416581, 12.006163], [1.587808, 1.563812, 19.907089], [4.336468, 1.612914, 3.691938], [4.335395, 1.753678, 11.572784], [4.347639, 1.931141, 19.396623], [1.25075, 4.111765, 4.210349], [1.218605, 4.193581, 12.006163], [1.274684, 4.415131, 19.95265], [4.046276, 4.391658, 3.686264], [3.995605, 4.530678, 11.572784], [3.937221, 4.762447, 19.454876], [5.216141, 0.111242, 5.904512], [5.247855, 0.229401, 13.754386], [3.104187, 2.883787, 5.913819], [3.083145, 3.006401, 13.754386], [3.14716, 3.121517, 21.539035], [-0.007666, -0.015556, 0.091663], [5.554, 0.131086, 7.859649], [5.55453, 0.26786, 15.718742], [2.777, 2.908086, 7.859649], [2.776063, 3.048617, 15.707165], [5.575369, 0.082719, 3.986414], [5.554, 0.196629, 11.789474], [5.528618, 0.376515, 19.660886], [2.783897, 2.861554, 3.910436], [2.777, 2.973629, 11.789474], [2.765928, 3.158711, 19.637374], [2.811332, 0.046846, 1.966366], [2.769594, 0.163858, 9.824561], [2.752293, 0.317618, 17.636774], [-0.009166, 2.7936, 1.946042], [5.561406, 2.940858, 9.824561], [5.56378, 3.099151, 17.681152], [2.779559, 0.107988, 5.908583], [2.784406, 0.229401, 13.754386], [5.542379, 2.883043, 5.899098], [5.546594, 3.006401, 13.754386], [5.546761, 3.187961, 21.876555], [1.215415, 1.850501, 23.330314], [1.200223, 1.925962, 31.311862], [1.245397, 1.925171, 39.346028], [4.007925, 1.49189, 23.913818], [4.061874, 1.511344, 32.011709], [4.107068, 1.505998, 40.034421], [3.933245, 1.035019, 0.119306], [1.601083, 4.79137, 23.443296], [1.60772, 4.76363, 31.307455], [1.656679, 4.761063, 39.34053], [4.357233, 4.420721, 24.00709], [4.469372, 4.349012, 32.007302], [4.516642, 4.343305, 40.030202], [4.500257, 3.877609, 0.11971], [0.437639, 0.475526, 25.62639], [0.517234, 0.451014, 33.630019], [0.558823, 0.438871, 41.634397], [2.365409, 3.1897, 25.684407], [2.398479, 3.228014, 33.707364], [2.454074, 3.217831, 41.722096], [1.266048, 1.986763, 28.012014], [1.307993, 1.98663, 36.029927], [1.361761, 1.956994, 44.000598], [3.954879, 1.572671, 27.323276], [4.000341, 1.572012, 35.330081], [4.056279, 1.562092, 43.347799], [1.679684, 4.708675, 27.978295], [1.715491, 4.702962, 36.02552], [1.750461, 4.681247, 44.000348], [4.373714, 4.27916, 27.290008], [4.407839, 4.288344, 35.325674], [4.454419, 4.277196, 43.349552], [5.205584, 0.339464, 21.570373], [5.152274, 0.265625, 29.69862], [5.198598, 5.823958, 37.725582], [5.27533, 5.823175, 45.72475], [3.271149, 3.055856, 29.619979], [3.317353, 3.046958, 37.648238], [3.339428, 3.031096, 45.650955], [5.582521, 0.345149, 23.670564], [5.611797, 0.360486, 31.659582], [5.656076, 0.356445, 39.677601], [2.772004, 3.11548, 23.640296], [2.834797, 3.137486, 31.659582], [2.883567, 3.133697, 39.68242], [2.766912, 2.787462, 0.049704], [5.58424, 0.368186, 27.653779], [5.634916, 0.360486, 35.677801], [5.690397, 0.34306, 43.661667], [2.81774, 3.134539, 27.650371], [2.857916, 3.137487, 35.677801], [2.901382, 3.127326, 43.688331], [2.834621, 5.741079, 25.671028], [2.892828, 5.740827, 33.678249], [2.935912, 5.734323, 41.687864], [5.53362, 2.980352, 25.593593], [5.576885, 2.963826, 33.659134], [5.631259, 2.956331, 41.668331], [2.757636, 0.410333, 21.827323], [2.776012, 0.536052, 29.643429], [2.823005, 0.534147, 37.677353], [2.884671, 0.532382, 45.639934], [5.645757, 3.311748, 29.655496], [0.138947, 3.311146, 37.696468], [0.155363, 3.278026, 45.650528]]}}, "run_times": ["r²SCAN relaxation of a strained layer in the DFT code, 4 runs (20 atoms): 20 to 92 s each on 16 vCPUs (AMD EPYC, Intel Xeon).", "r²SCAN bands and permittivity of a strained layer in the DFT code, 2 runs (20 atoms): 117 to 118 s each on 16 vCPUs (Intel Xeon).", "r²SCAN, HSE06, dielectric-dependent hybrid and spin–orbit levels of a strained layer in the DFT code, 2 runs (20 atoms): 158 to 183 s each on 16 vCPUs (AMD EPYC, Intel Xeon).", "r²SCAN relaxation of the superlattice (120 atoms): 221 s on 16 vCPUs (Intel Xeon)."]}